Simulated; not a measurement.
{"formula": "HfNiPtGa", "space_group": "F-43m", "property": "plasma frequency and Fermi velocity", "method": {"name": "r²SCAN", "program": "The DFT code and BoltzTraP2 26.3.1", "known_error": "In our tests on 28 metals, its plasma frequencies missed the measured ones by 13% in the median and were mostly too high, most of all in the magnets Fe and FeSn, at 1.7 and 2.6 times the measured."}, "notes": ["BoltzTraP2 interpolated the bands from 120 irreducible k-points. The sums over the Fermi surface are at 300 K, without spin–orbit coupling. The plasma frequency is Drude's, unscreened. All electrons are taken to have one mean free path λ, which isn't calculated. Correlations that make electrons heavier are left out."], "values": {"plasma_frequency_eV": 4.81, "rms_fermi_velocity_1e5_m_per_s": 4.85, "resistivity_times_mean_free_path_1e-16_ohm_m2": 10.6}, "structure": {"cell": {"a": 6.247}, "sites": [["Hf", "4a", 0, 0, 0], ["Ni", "4c", 0.25, 0.25, 0.25], ["Pt", "4d", 0.75, 0.75, 0.75], ["Ga", "4b", 0.5, 0.5, 0.5]], "relaxed_in": "r²SCAN", "starting_structure": "a calculated one from the Open Quantum Materials Database"}, "ground_state": {"method": "r²SCAN", "program": "dft", "energy_above_hull_meV_per_atom": 114, "magnetic_order": "none"}, "notes_on_the_results": {"notes": ["On their own k-mesh, these sums have 0.57 states per eV and atom at the Fermi level."]}, "run_times": {"this_property": ["r²SCAN single point with band energies, 3 runs (4 atoms, 9×9×9 k-mesh): from 7 s (bands at 120 k-points) to 14 s (bands at 320 k-points) on 4 vCPUs, summing to 30 s.", "BoltzTraP2, band interpolation and Boltzmann transport, 2 runs (4 atoms, 3 bands): 5 s (56 irreducible k-points) and 5 s (120 irreducible k-points) on 4 vCPUs (AMD EPYC).", "Together these used 2.7 vCPU-minutes."]}}